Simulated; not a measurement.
{"formula": "Mg2ZrNbN4", "space_group": "P2/m", "property": "electric field gradients and quadrupole couplings", "method": {"name": "r²SCAN", "program": "dft", "known_error": "In our tests on 74 crystals, 83 quadrupole couplings of various elements lay typically 10% from the measured ones, and within 25% four times in five, though small ones can be far off."}, "notes": ["The gradients are for atoms at rest. Vzz is the tensor's principal value of largest size. A coupling is the size of eQVzz/h, for the isotope's tabulated quadrupole moment Q (Stone, IAEA, INDC(NDS)-0833, 2021). A site's number counts its element's sites in the structure's order."], "caution": "Some of these results are doubtful; see the notes after them.", "structure": {"cell": {"a": 5.44, "b": 3.128, "c": 5.437, "beta": 109.28}, "sites": [["Mg", "1a", 0, 0, 0], ["Mg", "1e", 0.5, 0.5, 0], ["Zr", "1f", 0, 0.5, 0.5], ["Nb", "1g", 0.5, 0, 0.5], ["N", "2m", 0.2554, 0, 0.7411], ["N", "2n", 0.2572, 0.5, 0.2577]], "relaxed_in": "r²SCAN", "starting_structure": "a calculated one from the Alexandria database"}, "values": {"sites": {"Mg1": {"Vzz_1e21_V_per_m2": 0.17, "asymmetry": 0.41, "isotope": "25Mg", "quadrupole_coupling_size_MHz": 0.806, "highest_NQR_line_MHz": 0.234}, "Mg2": {"Vzz_1e21_V_per_m2": -0.05, "asymmetry": 0.97, "isotope": "25Mg", "quadrupole_coupling_size_MHz": 0.249, "highest_NQR_line_MHz": 0.066}, "Zr": {"Vzz_1e21_V_per_m2": 0.48, "asymmetry": 0.9, "isotope": "91Zr", "quadrupole_coupling_size_MHz": 2.03, "highest_NQR_line_MHz": 0.546}, "Nb": {"Vzz_1e21_V_per_m2": 2.62, "asymmetry": 0.55, "Vzz_axis": "along b", "isotope": "93Nb", "quadrupole_coupling_size_MHz": 20.3, "highest_NQR_line_MHz": 3.3}, "N1": {"Vzz_1e21_V_per_m2": 0.6, "asymmetry": 0.1, "isotope": "14N", "quadrupole_coupling_size_MHz": 0.295, "highest_NQR_line_MHz": 0.228}, "N2": {"Vzz_1e21_V_per_m2": -0.7, "asymmetry": 0.74, "isotope": "14N", "quadrupole_coupling_size_MHz": 0.344, "highest_NQR_line_MHz": 0.322}}}, "ground_state": {"method": "r²SCAN", "program": "dft", "energy_above_hull_meV_per_atom": 69, "magnetic_order": "none"}, "notes_on_the_results": {"notes": ["By Löwdin's projections, Nb's d orbitals hold 3.65 electrons, and dxy + dx²−y² − (dxz + dyz)/2 − dz² is +0.05, with z along the axis of Vzz. These counts move charge from anions to cations, so they compare only between sites with like neighbours, and to about 0.03 electron. A positive imbalance makes Vzz more positive, but uneven p orbitals, which aren't counted, often outweigh it.", "At Mg1, Mg2, Zr, N1 and N2, a coarser mesh of k-points may change the gradient by up to a quarter, or by 0.04 × 10²¹ V/m² where it is small.", "Where the asymmetry is near 1, Vzz's sign and axis say little."]}, "run_times": {"this_property": ["r²SCAN single point with electric field gradients, 2 runs (8 atoms): 11 s (2,000 k-points) and 29 s (4,290 k-points) on 16 vCPUs (Intel Xeon).", "r²SCAN single point (8 atoms, 960 k-points): 7 s on 16 vCPUs (AMD EPYC).", "Together these used 13 vCPU-minutes."]}}